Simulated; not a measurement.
{"formula": "NiPd2Sn8", "space_group": "P-1", "property": "electric field gradients and quadrupole couplings", "method": {"name": "r²SCAN", "program": "our DFT code", "known_error": "In our tests on 74 crystals, 83 quadrupole couplings of various elements lay typically 10% from the measured ones, and within 25% four times in five, though small ones can be far off."}, "notes": ["The gradients are for atoms at rest. Vzz is the tensor's principal value of largest size. A coupling is the size of eQVzz/h, for the isotope's tabulated quadrupole moment Q (Stone, IAEA, INDC(NDS)-0833, 2021). A site's number counts its element's sites in the structure's order.", "Spin–orbit coupling is left out, which can move the gradients at and beside Sn. In our tests it moved some heavy elements' by next to nothing, and Bi's in Bi₂Se₃ by over half.", "The gradient at Pd is what is left of large parts that cancel. In our repeats of gradients over 0.3 × 10²¹ V/m² that passed our other checks, our DFT code's and VASP's sizes differed by over a quarter at 3 of 36 sites of Pd and 12 of 55 of Pt.", "The gradient at Ni is less sure than the known error says. In our repeats of gradients over 0.3 × 10²¹ V/m² that passed our other checks, our DFT code's and VASP's sizes differed by over a quarter at 17 of 48 sites of Ni and 12 of 44 of Ir, against 4% of all others.", "The remaining notes are on the crystal's structure and ground state.", "r²SCAN puts grey tin, the reference for Sn, about 0.1 eV per atom too far below white tin, the metal (against the real difference in Mehl et al., arXiv:2010.07168). So a metal's formation energy can be about 0.1 eV too high for each Sn atom, as our fit to measured intermetallics also finds, with a wide scatter. That changes its energy above the hull only where elemental Sn is a competing phase."], "caution": "Some of these results are doubtful; see the notes after them.", "structure": {"cell": {"a": 5.234, "b": 6.6, "c": 8.255, "alpha": 72.54, "beta": 89.55, "gamma": 74.45}, "sites": [["Ni", "1a", 0, 0, 0], ["Pd", "2i", 0.1819, 0.4144, 0.3928], ["Sn", "2i", 0.1783, 0.128, 0.2218], ["Sn", "2i", 0.236, 0.1956, 0.7548], ["Sn", "2i", 0.2795, 0.7212, 0.5429], ["Sn", "2i", 0.362, 0.6331, 0.1027]], "relaxed_in": "r²SCAN", "starting_structure": "a calculated one from the Alexandria database"}, "values": {"sites": {"Ni": {"Vzz_1e21_V_per_m2": 0.53, "asymmetry": 0.99, "isotope": "61Ni", "quadrupole_coupling_size_MHz": 2.08, "highest_NQR_line_MHz": 1.2}, "Pd": {"Vzz_1e21_V_per_m2": -2.95, "asymmetry": 0.97, "isotope": "105Pd", "quadrupole_coupling_size_MHz": 47.0, "highest_NQR_line_MHz": 12.5}, "Sn1": {"Vzz_1e21_V_per_m2": -20.7, "asymmetry": 0.25}, "Sn2": {"Vzz_1e21_V_per_m2": -12.2, "asymmetry": 0.67}, "Sn3": {"Vzz_1e21_V_per_m2": -9.89, "asymmetry": 0.11}, "Sn4": {"Vzz_1e21_V_per_m2": -8.74, "asymmetry": 0.96}}}, "ground_state": {"method": "r²SCAN", "program": "our DFT code", "energy_above_hull_meV_per_atom": 115, "magnetic_order": "none"}, "notes_on_the_results": {"notes": ["At Ni, a coarser mesh of k-points changes the gradient by 17%.", "By Löwdin's projections, Ni's d orbitals hold 8.94 electrons, and dxy + dx²−y² − (dxz + dyz)/2 − dz² is +0.02, with z along the axis of Vzz. These counts move charge from anions to cations, so they compare only between sites with like neighbours, and to about 0.03 electron. A positive imbalance makes Vzz more positive, but uneven p orbitals, which aren't counted, often outweigh it.", "At Pd, Sn1, Sn2, Sn3 and Sn4, a coarser mesh of k-points may change the gradient by up to a quarter, or by 0.04 × 10²¹ V/m² where it is small.", "Where the asymmetry is near 1, Vzz's sign and axis say little."]}, "run_times": {"this_property": ["Our DFT code, r²SCAN single point with electric field gradients, 2 runs (11 atoms): 14 s (350 k-points) and 48 s (756 k-points) on 16 vCPUs.", "Our DFT code, r²SCAN single point (11 atoms, 350 k-points): 47 s on 16 vCPUs (Intel Xeon).", "Together these used 29 vCPU-minutes."]}}